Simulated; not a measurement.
{"formula": "Hf4Co2Al5", "space_group": "P2/m", "property": "relaxed structure and formation energy", "method": {"name": "r²SCAN", "program": "dft", "known_error": "On magnetic metals in our tests, it missed measured formation enthalpies by 0.08 eV per atom and volumes by 2% on average. Its competing phases and elements may have used any of our builds. Put on one zero, their energies agreed within 0.13 meV per atom in nine of ten, but about one magnetic run in fifty ended in another state."}, "notes": ["A learned potential took the relaxation's first steps, and DFT finished it. No distortion of lower symmetry was looked for, except any that an order of spins or orbitals brings, so the crystal may be unstable against one.", "The values with spin–orbit coupling rest on a further run, with no atom moved and the spins started along c. All the others leave it out.", "The hull is built from a list of measured and predicted phases of these elements, in the same method. Most of those were relaxed by a learned potential and then loosely by DFT, which in a few left the potential's cell as it was.", "In our tests the cohesive energies of 22 transition metals missed by 0.4 eV per atom on average, and a compound carries its elements' errors in proportion.", "The states at the Fermi level are averaged over about 0.1 eV.", "A label such as Hf1 counts that element's sites, in the structure's order.", "The formation energy is relative to hcp Hf, ferromagnetic fcc Co (lower in r²SCAN than its usual form) and fcc Al.", "Our list of phases has no other structure of this formula, so none was compared.", "r²SCAN puts the magnetic metals Cr, Fe and Co too low in energy beside many of their compounds, so one that has been made can seem unstable, most of all where that element is among its competing phases. In our tests, the formation energies of CoSb, Co₂P, Zr₂Co, HfCo₂, FeGe, FeSi and Cr₃Si lay about 0.1 to 0.2 eV per atom above measured ones, but those of Pt's alloys with Cr or Fe (CrPt₃, FePt, FePt₃ and Fe₃Pt) lay about as far below.", "r²SCAN can give a metal moments that are too large, or that the real one lacks, and can choose the wrong order."], "values": {"formation_energy_eV_per_atom": -0.407, "energy_above_hull_meV_per_atom": 109, "cohesive_energy_eV_per_atom": 5.21, "band_gap_eV": 0.0, "states_at_fermi_level_per_eV_per_atom": 0.36, "unenhanced_sommerfeld_coefficient_mJ_per_K2_per_mol_of_atoms": 0.86, "density_g_per_cm3": 8.45, "volume_Å3_per_atom": 17.27, "magnetic_order": "antiferromagnetic", "kind_of_order_is_decided_in_this_method": true, "net_moment_μB_per_formula_unit": 0.0, "formation_energy_with_spin_orbit_eV_per_atom": -0.41, "band_gap_with_spin_orbit_eV": 0.0, "states_at_fermi_level_with_spin_orbit_per_eV_per_atom": 0.37, "dimensions_of_bonding": 3, "is_polar": false, "nearest_neighbours_Å": {"Hf–Co": 2.56, "Co–Al": 2.59, "Al–Al": 2.68}, "neighbours": {"Hf1": "4 Co (2 at 2.61 and 2 at 2.65 Å), 6 Al (4 at 2.98 and 2 at 3.03 Å) and 3 Hf (2 at 3.14 and 1 at 3.33 Å)", "Hf2": "2 Co at 2.56 Å (76° apart), 8 Al at 2.89 to 3.02 Å and 3 Hf (2 at 3.14 and 1 at 3.48 Å)", "Co": "6 Hf (2 at 2.56, 2 at 2.61 and 2 at 2.65 Å), 2 Al at 2.59 and 2.63 Å and 1 Co at 2.60 Å", "Al1": "6 Al (2 at 2.68, 2 at 2.75 and 2 at 3.14 Å) and 4 Hf at 2.95 Å", "Al2": "1 Co at 2.63 Å, 4 Al (1 at 2.75, 1 at 2.83 and 2 at 3.14 Å) and 6 Hf (2 at 2.98, 2 at 3.02 and 2 at 3.03 Å)", "Al3": "1 Co at 2.59 Å, 4 Al (1 at 2.68, 1 at 2.83 and 2 at 3.14 Å) and 6 Hf (2 at 2.89 and 4 at 2.98 Å)"}, "lowest_mixture_of_other_formulas": [{"formula": "Hf6Al7", "space_group": "R-3m", "share_of_atoms": 0.473, "formation_energy_eV_per_atom": -0.489, "structure_is_from": "Alexandria"}, {"formula": "Co2HfAl", "space_group": "Fm-3m", "share_of_atoms": 0.364, "formation_energy_eV_per_atom": -0.554, "structure_is_from": "the Materials Project"}, {"formula": "HfAl2", "space_group": "P6_3/mmc", "share_of_atoms": 0.164, "formation_energy_eV_per_atom": -0.512, "structure_is_from": "the Materials Project"}], "energy_above_that_mixture_meV_per_atom": 109}, "structure": {"cell": {"a": 6.941, "b": 3.143, "c": 8.733, "beta": 94.25}, "sites": [["Hf", "2m", 0.2758, 0, 0.5563], ["Hf", "2m", 0.3287, 0, 0.1358], ["Co", "2n", 0.4275, 0.5, 0.3587], ["Al", "1b", 0, 0.5, 0], ["Al", "2n", 0.0491, 0.5, 0.3155], ["Al", "2n", 0.3205, 0.5, 0.8461]], "relaxed_in": "r²SCAN", "before_relaxation": {"source": "a calculated one from the Alexandria database", "space_group": "P2/m", "cell": {"a": 6.964, "b": 3.178, "c": 8.709, "beta": 94.25}, "sites": [["Hf", "2m", 0.2776, 0, 0.5565], ["Hf", "2m", 0.3273, 0, 0.1392], ["Co", "2n", 0.4258, 0.5, 0.3586], ["Al", "1b", 0, 0.5, 0], ["Al", "2n", 0.047, 0.5, 0.3176], ["Al", "2n", 0.3221, 0.5, 0.8473]]}}, "run_times": {"relaxation_and_ground_state": ["The learned potential PET-OMat, first guess at the structure, which DFT may not use (11 atoms): 7 s on 4 vCPUs (Intel Xeon).", "r²SCAN single point, 2 runs (11 atoms): 14 s (48 k-points, spin-polarised) and 14 s (160 k-points, light settings) on 4 vCPUs (AMD EPYC).", "r²SCAN single point, 16 runs (spin-polarised): from 8 s (11 atoms, 200 k-points, light settings) to 45 s (11 atoms, 480 k-points) on 16 vCPUs, summing to 5.2 min.", "r²SCAN relaxation, 2 runs (spin-polarised): 28 s (11 atoms, 192 k-points, 6 steps) and 30 s (22 atoms, 108 k-points, 4 steps) on 16 vCPUs.", "r²SCAN single point, 8 runs (22 atoms, spin-polarised, light settings): from 95 s (96 k-points) to 4.0 min (100 k-points) on 16 vCPUs, summing to 18 min.", "r²SCAN single point with band energies (22 atoms, 240 k-points, bands at 178 k-points, spin-polarised): 1.7 min on 16 vCPUs (Intel Xeon).", "r²SCAN single point with density of states (22 atoms, 70 k-points, 560-point k-mesh for the density of states, spin-polarised): 55 s on 16 vCPUs (Intel Xeon).", "r²SCAN+SOC single point with density of states (22 atoms, 70 k-points, 560-point k-mesh for the density of states): 2.7 min on 16 vCPUs (AMD EPYC).", "Together these used 7.8 vCPU-hours."]}}